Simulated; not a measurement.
{"material": "monolayer GaSe on Cr(100)", "family": "contacts to monolayer semiconductors", "design": {"channel": "GaSe", "contact": "Cr", "face": "(100)"}, "system": "monolayer GaSe on Cr(100)", "channel": "GaSe", "contact": "Cr", "contact_structure": "bcc", "contact_face": "(100)", "method": "One unstrained sheet on a slab of the contact, relaxed in r²SCAN+rVV10 by our DFT code, with 0.1 eV of Gaussian smearing, from a structure that the learned potential PET-MAD had chosen and relaxed. The free sheet's HSE06 band edges, with spin–orbit shifts from r²SCAN in VASP, are placed by the electrostatic potential at the sheet's innermost atoms. The values are the cells' weighted mean.", "check_against_measurements": {"summary": "Against published spectra of 18 monolayers on clean conductors (such as those of Bruix et al.), hole barriers were 0.20 eV off (root mean square, and 0.64 at worst), and the change from one channel to another 0.13 eV off, while three monolayer transistors' electron barriers (Xing et al. and Liu et al.) were 0.16 to 0.63 eV under the calculated ones. The change from one contact to another is much less sure: in those spectra it was 0.23 eV off, no better than predicting no change (0.20), and in devices, mostly of thicker flakes that were calculated as one sheet, it was 0.34 eV off against 0.42, a gain that rests on one laboratory's series, with only 5 of 14 large calculated changes measured at half their size or more. One more measured contact gave no result, as its relaxation didn't settle. A later comparison, with one spectrum each of MoSSe, WSSe, PtTe₂, phosphorene, arsenene and PbI₂ (such as that of Sakano et al.), was worse: their hole barriers were 0.38 eV off (0.73 for phosphorene), and a change of channel 0.41 eV, against 0.73 for predicting none. Beyond those, only the dichalcogenides of Mo and W, PtSe₂, InSe and GaSe were compared. The other properties, the metallic compounds and most of the other contacts weren't.", "properties": {"electron barrier": {"bar": "missed, with an error of 0.23 eV in a change of contact in spectra, against 0.20 for predicting no change, though it met the bar in devices and, over all the spectra, for a change of channel", "least_change_taken_as_resolved": "0.45 eV"}, "hole barrier": {"bar": "missed, with an error of 0.23 eV in a change of contact in spectra, against 0.20 for predicting no change, though it met the bar in devices and, over all the spectra, for a change of channel", "least_change_taken_as_resolved": "0.45 eV"}}, "failed": {"a barrier's change between two contacts, against spectra": "an error in a change of 0.23 eV, against a bar of 0.40 and 0.20 for predicting no change, though it beat that against devices"}}, "limits": "This is an ideal, clean and static contact to an undoped sheet, unlike a metal that is evaporated straight onto one. The free sheet's edges are moved rigidly, which leaves out the contact's screening of the gap and the mixing of their states. Barriers read from transistors can be far lower. Only pure Fe, Co and Ni have spin, and no charge density wave is looked for, though a contact's free top layer can relax into one. The sheet can shift one thin slab's work function by up to about 0.3 eV.", "caution": "Some of these results are doubtful; see the notes after them.", "definitions": "The electron barrier is the sheet's conduction edge less the Fermi level, and the hole barrier the Fermi level less its valence edge. The spacing is between the two facing planes of atoms. The work of separation parts the two without letting either relax.", "free_sheet": {"structure": "GaSe type", "lattice_A": [3.75, 3.75], "ionisation_energy_eV": 6.312, "electron_affinity_eV": 3.324}, "values": {"electron_barrier_eV": 1.681, "hole_barrier_eV": 1.307, "work_function_of_slab_underside_eV": 4.141, "vacuum_level_change_on_adding_sheet_eV": 0.859, "rigid_work_of_separation_J_per_m2": 4.493, "spacing_between_outer_planes_A": 1.802}, "cells": [{"contact_thickness": "6 planes", "contact_strains": [0.0291, -0.0098], "area_A2": 121.8, "weight": 0.5, "values": {"electron_barrier_eV": 1.602, "hole_barrier_eV": 1.385, "work_function_of_slab_underside_eV": 4.12, "vacuum_level_change_on_adding_sheet_eV": 0.828, "rigid_work_of_separation_J_per_m2": 4.066, "spacing_between_outer_planes_A": 1.897}, "largest_force_eV_per_A": 0.031, "structure_from_learned_potential": {"cell_A": [[-0.0, 6.496, 0.0], [-18.751, 0.0, 0.0], [0.0, 0.0, 28.484]], "symbols": ["Ga", "Ga", "Se", "Se", "Ga", "Ga", "Se", "Se", "Ga", "Ga", "Se", "Se", "Ga", "Ga", "Se", "Se", "Ga", "Ga", "Se", "Se", "Ga", "Ga", "Se", "Se", "Ga", "Ga", "Se", "Se", "Ga", "Ga", "Se", "Se", "Ga", "Ga", "Se", "Se", "Ga", "Ga", "Se", "Se", "Cr", "Cr", "Cr", "Cr", "Cr", "Cr", "Cr", "Cr", "Cr", "Cr", "Cr", "Cr", "Cr", "Cr", "Cr", "Cr", "Cr", "Cr", "Cr", "Cr", "Cr", "Cr", "Cr", "Cr", "Cr", "Cr", "Cr", "Cr", "Cr", "Cr", "Cr", "Cr", "Cr", "Cr", "Cr", "Cr", "Cr", "Cr", "Cr", "Cr", "Cr", "Cr", "Cr", "Cr", "Cr", "Cr", "Cr", "Cr", "Cr", "Cr", "Cr", "Cr", "Cr", "Cr", "Cr", "Cr", "Cr", "Cr", "Cr", "Cr", "Cr", "Cr", "Cr", "Cr", "Cr", "Cr", "Cr", "Cr", "Cr", "Cr", "Cr", "Cr", "Cr", "Cr", "Cr", "Cr", "Cr", "Cr", "Cr", "Cr", "Cr", "Cr", "Cr", "Cr", "Cr", "Cr", "Cr", "Cr", "Cr", "Cr"], "positions_A": [[-14.817, 1.942, 20.245], [-15.134, 2.047, 17.756], [-14.799, 4.125, 21.425], [-15.53, 3.14, 15.15], [-16.696, 5.228, 20.278], [-16.521, 5.976, 17.827], [-16.723, 7.405, 21.484], [-16.872, 6.042, 15.188], [-11.248, 1.942, 19.845], [-11.624, 2.003, 17.387], [-11.059, 4.084, 21.019], [-11.889, 4.157, 16.163], [-13.076, 5.192, 19.982], [-14.282, 4.631, 17.827], [-12.86, 7.313, 21.267], [-13.398, 7.449, 16.112], [-7.43, 1.857, 19.366], [-7.748, 1.87, 16.978], [-7.248, 4.102, 20.264], [-8.038, 4.102, 15.961], [-9.395, 5.135, 19.596], [-9.944, 5.11, 17.219], [-9.181, 7.323, 20.706], [-9.779, 7.325, 16.122], [-3.388, 1.777, 19.278], [-3.138, 1.48, 16.838], [-3.653, 4.021, 20.164], [-3.161, 3.362, 15.195], [-5.446, 5.018, 18.716], [-5.605, 4.9, 16.152], [-5.43, 7.145, 20.076], [-5.657, 7.541, 15.882], [0.289, 2.0, 20.124], [1.085, 1.785, 17.815], [0.066, 4.117, 21.349], [0.035, 3.184, 16.089], [-1.454, 5.097, 19.698], [-0.249, 5.241, 17.58], [-1.803, 7.293, 20.828], [-1.586, 6.396, 15.805], [-2.5, 5.288, 13.821], [-1.157, 2.688, 13.869], [-0.109, 0.083, 13.812], [-5.011, 4.05, 13.815], [-3.932, 1.435, 13.868], [-8.74, 5.155, 13.793], [-7.411, 2.646, 13.861], [-6.138, -0.082, 13.794], [-11.32, 3.865, 13.788], [-9.98, 1.227, 13.744], [-15.04, 5.142, 13.792], [-13.637, 2.378, 13.905], [-12.65, -0.061, 13.866], [-17.535, 3.913, 13.973], [-16.271, 1.329, 13.716], [-0.636, 4.553, 12.565], [-18.14, 1.952, 12.529], [-16.892, 5.827, 12.508], [-3.115, 3.263, 12.523], [-1.911, 0.686, 12.53], [-6.896, 4.543, 12.524], [-5.627, 1.972, 12.511], [-4.384, 5.848, 12.528], [-9.364, 3.234, 12.575], [-8.111, 0.651, 12.574], [-13.096, 4.523, 12.548], [-11.848, 1.915, 12.55], [-10.617, 5.82, 12.576], [-15.609, 3.25, 12.518], [-14.346, 0.635, 12.527], [-17.501, 3.897, 11.033], [-16.251, 1.299, 11.033], [-15.001, 5.196, 11.033], [-1.25, 2.598, 11.033], [0.0, 0.0, 11.033], [-5.0, 3.897, 11.033], [-3.75, 1.299, 11.033], [-2.5, 5.196, 11.033], [-7.5, 2.598, 11.033], [-6.25, 0.0, 11.033], [-11.251, 3.897, 11.033], [-10.001, 1.299, 11.033], [-8.751, 5.196, 11.033], [-13.751, 2.598, 11.033], [-12.501, 0.0, 11.033], [-15.626, 3.248, 9.708], [-14.376, 0.65, 9.708], [-13.126, 4.547, 9.708], [-18.126, 1.949, 9.708], [-16.876, 5.846, 9.708], [-3.125, 3.248, 9.708], [-1.875, 0.65, 9.708], [-0.625, 4.547, 9.708], [-5.625, 1.949, 9.708], [-4.375, 5.846, 9.708], [-9.376, 3.248, 9.708], [-8.126, 0.65, 9.708], [-6.875, 4.547, 9.708], [-11.876, 1.949, 9.708], [-10.626, 5.846, 9.708], [-13.751, 2.598, 8.147], [-12.501, 0.0, 8.147], [-11.251, 3.897, 8.147], [-16.251, 1.299, 8.147], [-15.001, 5.196, 8.147], [-1.25, 2.598, 8.147], [0.0, 0.0, 8.147], [-17.501, 3.897, 8.147], [-3.75, 1.299, 8.147], [-2.5, 5.196, 8.147], [-7.5, 2.598, 8.147], [-6.25, 0.0, 8.147], [-5.0, 3.897, 8.147], [-10.001, 1.299, 8.147], [-8.751, 5.196, 8.147], [-11.876, 1.949, 7.0], [-10.626, 5.846, 7.0], [-9.376, 3.248, 7.0], [-14.376, 0.65, 7.0], [-13.126, 4.547, 7.0], [-18.126, 1.949, 7.0], [-16.876, 5.846, 7.0], [-15.626, 3.248, 7.0], [-1.875, 0.65, 7.0], [-0.625, 4.547, 7.0], [-5.625, 1.949, 7.0], [-4.375, 5.846, 7.0], [-3.125, 3.248, 7.0], [-8.126, 0.65, 7.0], [-6.875, 4.547, 7.0]]}, "structure_after_dft": {"cell_A": [[-0.0, 6.496, 0.0], [-18.751, 0.0, 0.0], [0.0, 0.0, 28.484]], "symbols": ["Ga", "Ga", "Se", "Se", "Ga", "Ga", "Se", "Se", "Ga", "Ga", "Se", "Se", "Ga", "Ga", "Se", "Se", "Ga", "Ga", "Se", "Se", "Ga", "Ga", "Se", "Se", "Ga", "Ga", "Se", "Se", "Ga", "Ga", "Se", "Se", "Ga", "Ga", "Se", "Se", "Ga", "Ga", "Se", "Se", "Cr", "Cr", "Cr", "Cr", "Cr", "Cr", "Cr", "Cr", "Cr", "Cr", "Cr", "Cr", "Cr", "Cr", "Cr", "Cr", "Cr", "Cr", "Cr", "Cr", "Cr", "Cr", "Cr", "Cr", "Cr", "Cr", "Cr", "Cr", "Cr", "Cr", "Cr", "Cr", "Cr", "Cr", "Cr", "Cr", "Cr", "Cr", "Cr", "Cr", "Cr", "Cr", "Cr", "Cr", "Cr", "Cr", "Cr", "Cr", "Cr", "Cr", "Cr", "Cr", "Cr", "Cr", "Cr", "Cr", "Cr", "Cr", "Cr", "Cr", "Cr", "Cr", "Cr", "Cr", "Cr", "Cr", "Cr", "Cr", "Cr", "Cr", "Cr", "Cr", "Cr", "Cr", "Cr", "Cr", "Cr", "Cr", "Cr", "Cr", "Cr", "Cr", "Cr", "Cr", "Cr", "Cr", "Cr", "Cr", "Cr", "Cr"], "positions_A": [[-14.759, 1.616, 20.373], [-15.007, 1.933, 17.924], [-14.787, 3.802, 21.557], [-15.488, 3.129, 15.15], [-16.658, 4.913, 20.33], [-16.347, 5.721, 17.913], [-16.752, 7.114, 21.481], [-16.813, 6.019, 15.117], [-11.172, 1.756, 19.88], [-11.663, 1.945, 17.465], [-10.957, 3.88, 21.077], [-11.986, 4.133, 16.302], [-13.042, 4.879, 20.128], [-14.203, 4.469, 17.959], [-12.756, 7.047, 21.316], [-13.422, 7.427, 16.113], [-7.316, 1.746, 19.234], [-7.795, 1.853, 16.871], [-7.123, 4.018, 20.055], [-8.123, 4.168, 15.993], [-9.322, 4.999, 19.638], [-10.015, 5.074, 17.324], [-9.058, 7.216, 20.64], [-9.86, 7.278, 16.177], [-3.356, 1.578, 18.779], [-3.238, 1.002, 16.351], [-3.587, 3.836, 19.73], [-3.064, 3.442, 15.301], [-5.383, 5.081, 18.46], [-5.659, 5.206, 15.917], [-5.319, 7.082, 19.941], [-5.822, 8.313, 15.306], [0.329, 1.741, 20.0], [1.28, 1.668, 17.732], [0.044, 3.839, 21.257], [0.168, 3.042, 15.996], [-1.388, 4.89, 19.549], [-0.085, 4.975, 17.537], [-1.809, 7.122, 20.489], [-1.216, 6.289, 15.831], [-2.49, 5.281, 13.834], [-1.196, 2.617, 13.859], [-0.011, 0.003, 13.77], [-5.026, 3.844, 13.863], [-3.768, 1.397, 13.876], [-8.776, 5.005, 13.78], [-7.578, 2.653, 13.84], [-6.282, 0.012, 13.777], [-11.499, 3.933, 13.86], [-10.006, 1.111, 13.777], [-14.908, 5.114, 13.813], [-13.578, 2.386, 13.95], [-12.563, 0.191, 13.848], [-17.428, 3.871, 13.911], [-16.221, 1.333, 13.724], [-0.64, 4.57, 12.547], [-18.101, 1.951, 12.523], [-16.848, 5.82, 12.519], [-3.111, 3.276, 12.587], [-1.88, 0.714, 12.546], [-6.919, 4.534, 12.534], [-5.645, 1.96, 12.537], [-4.39, 5.863, 12.56], [-9.422, 3.246, 12.54], [-8.166, 0.644, 12.54], [-13.081, 4.535, 12.513], [-11.836, 1.909, 12.521], [-10.626, 5.828, 12.563], [-15.582, 3.274, 12.526], [-14.339, 0.648, 12.493], [-17.501, 3.897, 11.052], [-16.251, 1.299, 11.052], [-15.001, 5.196, 11.052], [-1.25, 2.598, 11.052], [0.0, 0.0, 11.052], [-5.0, 3.897, 11.052], [-3.75, 1.299, 11.052], [-2.5, 5.196, 11.052], [-7.5, 2.598, 11.052], [-6.25, 0.0, 11.052], [-11.251, 3.897, 11.052], [-10.001, 1.299, 11.052], [-8.751, 5.196, 11.052], [-13.751, 2.598, 11.052], [-12.501, 0.0, 11.052], [-15.626, 3.248, 9.744], [-14.376, 0.65, 9.744], [-13.126, 4.547, 9.744], [-18.126, 1.949, 9.744], [-16.876, 5.846, 9.744], [-3.125, 3.248, 9.744], [-1.875, 0.65, 9.744], [-0.625, 4.547, 9.744], [-5.625, 1.949, 9.744], [-4.375, 5.846, 9.744], [-9.376, 3.248, 9.744], [-8.126, 0.65, 9.744], [-6.875, 4.547, 9.744], [-11.876, 1.949, 9.744], [-10.626, 5.846, 9.744], [-13.751, 2.598, 8.229], [-12.501, 0.0, 8.229], [-11.251, 3.897, 8.229], [-16.251, 1.299, 8.229], [-15.001, 5.196, 8.229], [-1.25, 2.598, 8.229], [0.0, 0.0, 8.229], [-17.501, 3.897, 8.229], [-3.75, 1.299, 8.229], [-2.5, 5.196, 8.229], [-7.5, 2.598, 8.229], [-6.25, 0.0, 8.229], [-5.0, 3.897, 8.229], [-10.001, 1.299, 8.229], [-8.751, 5.196, 8.229], [-11.876, 1.949, 7.029], [-10.626, 5.846, 7.029], [-9.376, 3.248, 7.029], [-14.376, 0.65, 7.029], [-13.126, 4.547, 7.029], [-18.126, 1.949, 7.029], [-16.876, 5.846, 7.029], [-15.626, 3.248, 7.029], [-1.875, 0.65, 7.029], [-0.625, 4.547, 7.029], [-5.625, 1.949, 7.029], [-4.375, 5.846, 7.029], [-3.125, 3.248, 7.029], [-8.126, 0.65, 7.029], [-6.875, 4.547, 7.029]]}}, {"contact_thickness": "7 planes", "contact_strains": [0.0291, -0.0098], "area_A2": 121.8, "weight": 0.5, "values": {"electron_barrier_eV": 1.759, "hole_barrier_eV": 1.229, "work_function_of_slab_underside_eV": 4.162, "vacuum_level_change_on_adding_sheet_eV": 0.891, "rigid_work_of_separation_J_per_m2": 4.921, "spacing_between_outer_planes_A": 1.708}, "largest_force_eV_per_A": 0.009, "structure_from_learned_potential": {"cell_A": [[-0.0, 6.496, 0.0], [-18.751, 0.0, 0.0], [0.0, 0.0, 29.806]], "symbols": ["Ga", "Ga", "Se", "Se", "Ga", "Ga", "Se", "Se", "Ga", "Ga", "Se", "Se", "Ga", "Ga", "Se", "Se", "Ga", "Ga", "Se", "Se", "Ga", "Ga", "Se", "Se", "Ga", "Ga", "Se", "Se", "Ga", "Ga", "Se", "Se", "Ga", "Ga", "Se", "Se", "Ga", "Ga", "Se", "Se", "Cr", "Cr", "Cr", "Cr", "Cr", "Cr", "Cr", "Cr", "Cr", "Cr", "Cr", "Cr", "Cr", "Cr", "Cr", "Cr", "Cr", "Cr", "Cr", "Cr", "Cr", "Cr", "Cr", "Cr", "Cr", "Cr", "Cr", "Cr", "Cr", "Cr", "Cr", "Cr", "Cr", "Cr", "Cr", "Cr", "Cr", "Cr", "Cr", "Cr", "Cr", "Cr", "Cr", "Cr", "Cr", "Cr", "Cr", "Cr", "Cr", "Cr", "Cr", "Cr", "Cr", "Cr", "Cr", "Cr", "Cr", "Cr", "Cr", "Cr", "Cr", "Cr", "Cr", "Cr", "Cr", "Cr", "Cr", "Cr", "Cr", "Cr", "Cr", "Cr", "Cr", "Cr", "Cr", "Cr", "Cr", "Cr", "Cr", "Cr", "Cr", "Cr", "Cr", "Cr", "Cr", "Cr", "Cr", "Cr", "Cr", "Cr", "Cr", "Cr", "Cr", "Cr", "Cr", "Cr", "Cr", "Cr", "Cr", "Cr", "Cr", "Cr", "Cr", "Cr", "Cr"], "positions_A": [[-32.06, 6.939, 21.043], [-32.246, 6.644, 18.607], [-32.051, 9.158, 22.131], [-32.193, 8.93, 17.613], [-34.063, 10.318, 21.13], [-34.18, 10.05, 18.689], [-33.948, 12.516, 22.223], [-34.196, 12.21, 17.528], [-28.304, 6.965, 20.879], [-28.313, 6.882, 18.432], [-28.189, 9.127, 22.041], [-28.401, 9.07, 17.208], [-30.136, 10.219, 21.086], [-30.258, 10.033, 18.637], [-30.117, 12.409, 22.183], [-30.255, 12.177, 17.34], [-24.321, 7.065, 20.993], [-23.205, 7.134, 18.752], [-24.601, 9.228, 22.17], [-24.244, 8.372, 16.623], [-26.295, 10.156, 20.691], [-26.059, 9.992, 18.095], [-26.359, 12.368, 21.822], [-26.429, 12.349, 17.364], [-20.814, 7.245, 21.637], [-20.858, 8.038, 19.214], [-20.782, 9.429, 22.806], [-20.621, 7.423, 16.714], [-22.564, 10.501, 21.472], [-21.671, 10.402, 19.216], [-22.783, 12.633, 22.674], [-22.892, 11.461, 17.387], [-17.203, 7.32, 21.345], [-18.338, 7.337, 19.168], [-16.964, 9.399, 22.624], [-17.078, 8.767, 17.44], [-18.935, 10.496, 21.49], [-19.441, 11.539, 19.212], [-18.888, 12.671, 22.734], [-19.389, 10.952, 16.642], [-2.607, 5.374, 15.428], [-1.312, 2.65, 15.17], [-0.086, -0.054, 15.237], [-4.922, 3.913, 15.295], [-3.678, 1.304, 15.12], [-8.651, 5.237, 15.206], [-7.565, 2.68, 15.403], [-6.319, 0.033, 15.278], [-11.087, 4.031, 15.337], [-9.992, 1.368, 15.143], [-15.023, 5.198, 15.194], [-13.701, 2.611, 15.188], [-12.471, -0.001, 15.189], [-17.475, 3.706, 15.343], [-16.319, 1.255, 15.301], [-0.621, 4.559, 13.923], [-18.098, 1.938, 13.955], [-16.861, 5.828, 13.973], [-3.144, 3.27, 13.924], [-1.864, 0.635, 13.856], [-6.898, 4.518, 13.982], [-5.664, 1.959, 13.946], [-4.408, 5.848, 13.929], [-9.389, 3.257, 13.92], [-8.132, 0.642, 13.944], [-13.105, 4.539, 13.99], [-11.876, 1.947, 13.965], [-10.62, 5.843, 13.93], [-15.604, 3.223, 13.984], [-14.367, 0.64, 13.976], [-17.501, 3.897, 12.489], [-16.251, 1.299, 12.489], [-15.001, 5.196, 12.489], [-1.25, 2.598, 12.489], [0.0, 0.0, 12.489], [-5.0, 3.897, 12.489], [-3.75, 1.299, 12.489], [-2.5, 5.196, 12.489], [-7.5, 2.598, 12.489], [-6.25, 0.0, 12.489], [-11.251, 3.897, 12.489], [-10.001, 1.299, 12.489], [-8.751, 5.196, 12.489], [-13.751, 2.598, 12.489], [-12.501, 0.0, 12.489], [-15.626, 3.248, 11.074], [-14.376, 0.65, 11.074], [-13.126, 4.547, 11.074], [-18.126, 1.949, 11.074], [-16.876, 5.846, 11.074], [-3.125, 3.248, 11.074], [-1.875, 0.65, 11.074], [-0.625, 4.547, 11.074], [-5.625, 1.949, 11.074], [-4.375, 5.846, 11.074], [-9.376, 3.248, 11.074], [-8.126, 0.65, 11.074], [-6.875, 4.547, 11.074], [-11.876, 1.949, 11.074], [-10.626, 5.846, 11.074], [-13.751, 2.598, 9.685], [-12.501, 0.0, 9.685], [-11.251, 3.897, 9.685], [-16.251, 1.299, 9.685], [-15.001, 5.196, 9.685], [-1.25, 2.598, 9.685], [0.0, 0.0, 9.685], [-17.501, 3.897, 9.685], [-3.75, 1.299, 9.685], [-2.5, 5.196, 9.685], [-7.5, 2.598, 9.685], [-6.25, 0.0, 9.685], [-5.0, 3.897, 9.685], [-10.001, 1.299, 9.685], [-8.751, 5.196, 9.685], [-11.876, 1.949, 8.158], [-10.626, 5.846, 8.158], [-9.376, 3.248, 8.158], [-14.376, 0.65, 8.158], [-13.126, 4.547, 8.158], [-18.126, 1.949, 8.158], [-16.876, 5.846, 8.158], [-15.626, 3.248, 8.158], [-1.875, 0.65, 8.158], [-0.625, 4.547, 8.158], [-5.625, 1.949, 8.158], [-4.375, 5.846, 8.158], [-3.125, 3.248, 8.158], [-8.126, 0.65, 8.158], [-6.875, 4.547, 8.158], [-10.001, 1.299, 7.0], [-8.751, 5.196, 7.0], [-7.5, 2.598, 7.0], [-12.501, 0.0, 7.0], [-11.251, 3.897, 7.0], [-16.251, 1.299, 7.0], [-15.001, 5.196, 7.0], [-13.751, 2.598, 7.0], [0.0, 0.0, 7.0], [-17.501, 3.897, 7.0], [-3.75, 1.299, 7.0], [-2.5, 5.196, 7.0], [-1.25, 2.598, 7.0], [-6.25, 0.0, 7.0], [-5.0, 3.897, 7.0]]}, "structure_after_dft": {"cell_A": [[-0.0, 6.496, 0.0], [-18.751, 0.0, 0.0], [0.0, 0.0, 29.806]], "symbols": ["Ga", "Ga", "Se", "Se", "Ga", "Ga", "Se", "Se", "Ga", "Ga", "Se", "Se", "Ga", "Ga", "Se", "Se", "Ga", "Ga", "Se", "Se", "Ga", "Ga", "Se", "Se", "Ga", "Ga", "Se", "Se", "Ga", "Ga", "Se", "Se", "Ga", "Ga", "Se", "Se", "Ga", "Ga", "Se", "Se", "Cr", "Cr", "Cr", "Cr", "Cr", "Cr", "Cr", "Cr", "Cr", "Cr", "Cr", "Cr", "Cr", "Cr", "Cr", "Cr", "Cr", "Cr", "Cr", "Cr", "Cr", "Cr", "Cr", "Cr", "Cr", "Cr", "Cr", "Cr", "Cr", "Cr", "Cr", "Cr", "Cr", "Cr", "Cr", "Cr", "Cr", "Cr", "Cr", "Cr", "Cr", "Cr", "Cr", "Cr", "Cr", "Cr", "Cr", "Cr", "Cr", "Cr", "Cr", "Cr", "Cr", "Cr", "Cr", "Cr", "Cr", "Cr", "Cr", "Cr", "Cr", "Cr", "Cr", "Cr", "Cr", "Cr", "Cr", "Cr", "Cr", "Cr", "Cr", "Cr", "Cr", "Cr", "Cr", "Cr", "Cr", "Cr", "Cr", "Cr", "Cr", "Cr", "Cr", "Cr", "Cr", "Cr", "Cr", "Cr", "Cr", "Cr", "Cr", "Cr", "Cr", "Cr", "Cr", "Cr", "Cr", "Cr", "Cr", "Cr", "Cr", "Cr", "Cr", "Cr", "Cr"], "positions_A": [[-32.454, 6.086, 20.731], [-33.293, 5.955, 18.472], [-32.02, 8.351, 21.45], [-33.613, 8.147, 17.435], [-34.239, 9.467, 21.268], [-35.269, 9.113, 19.101], [-33.998, 11.653, 22.381], [-35.342, 11.35, 17.742], [-28.671, 6.137, 19.515], [-29.224, 6.049, 17.066], [-28.42, 8.38, 20.528], [-28.122, 9.566, 16.865], [-30.53, 9.224, 19.524], [-30.694, 8.342, 17.086], [-30.37, 11.375, 20.892], [-31.904, 11.147, 16.793], [-24.682, 6.389, 20.778], [-23.108, 6.78, 18.927], [-25.035, 8.609, 21.759], [-24.142, 8.195, 16.847], [-26.312, 9.619, 19.857], [-25.563, 10.441, 17.571], [-26.829, 11.728, 21.026], [-26.41, 12.692, 17.373], [-21.06, 6.377, 21.623], [-20.557, 7.451, 19.31], [-21.069, 8.615, 22.707], [-20.866, 7.296, 16.7], [-22.875, 9.708, 21.346], [-21.664, 9.755, 19.251], [-23.157, 11.87, 22.492], [-22.738, 11.161, 17.454], [-17.334, 6.319, 21.674], [-18.014, 6.924, 19.354], [-17.129, 8.497, 22.845], [-17.913, 8.312, 16.555], [-19.018, 9.674, 21.675], [-19.507, 11.079, 19.568], [-19.205, 11.824, 22.966], [-19.521, 10.951, 16.798], [-2.571, 5.201, 15.404], [-1.19, 2.587, 15.328], [-0.15, -0.091, 15.373], [-5.035, 3.812, 15.405], [-3.806, 1.297, 15.176], [-8.698, 5.168, 15.392], [-7.433, 2.67, 15.344], [-6.352, 0.076, 15.347], [-11.21, 3.913, 15.376], [-9.986, 1.327, 15.272], [-15.161, 5.097, 15.367], [-13.757, 2.623, 15.416], [-12.494, 0.006, 15.289], [-17.483, 4.116, 15.439], [-16.016, 1.259, 15.302], [-0.642, 4.546, 14.001], [-18.107, 1.969, 14.005], [-16.874, 5.854, 13.984], [-3.161, 3.253, 13.981], [-1.867, 0.626, 13.971], [-6.877, 4.535, 14.03], [-5.658, 1.97, 13.967], [-4.42, 5.861, 13.987], [-9.366, 3.254, 14.024], [-8.125, 0.653, 13.995], [-13.13, 4.552, 14.033], [-11.864, 1.961, 14.032], [-10.614, 5.85, 14.034], [-15.603, 3.246, 13.995], [-14.315, 0.619, 13.97], [-17.501, 3.897, 12.584], [-16.251, 1.299, 12.584], [-15.001, 5.196, 12.584], [-1.25, 2.598, 12.584], [0.0, 0.0, 12.584], [-5.0, 3.897, 12.584], [-3.75, 1.299, 12.584], [-2.5, 5.196, 12.584], [-7.5, 2.598, 12.584], [-6.25, 0.0, 12.584], [-11.251, 3.897, 12.584], [-10.001, 1.299, 12.584], [-8.751, 5.196, 12.584], [-13.751, 2.598, 12.584], [-12.501, 0.0, 12.584], [-15.626, 3.248, 11.188], [-14.376, 0.65, 11.188], [-13.126, 4.547, 11.188], [-18.126, 1.949, 11.188], [-16.876, 5.846, 11.188], [-3.125, 3.248, 11.188], [-1.875, 0.65, 11.188], [-0.625, 4.547, 11.188], [-5.625, 1.949, 11.188], [-4.375, 5.846, 11.188], [-9.376, 3.248, 11.188], [-8.126, 0.65, 11.188], [-6.875, 4.547, 11.188], [-11.876, 1.949, 11.188], [-10.626, 5.846, 11.188], [-13.751, 2.598, 9.808], [-12.501, 0.0, 9.808], [-11.251, 3.897, 9.808], [-16.251, 1.299, 9.808], [-15.001, 5.196, 9.808], [-1.25, 2.598, 9.808], [0.0, 0.0, 9.808], [-17.501, 3.897, 9.808], [-3.75, 1.299, 9.808], [-2.5, 5.196, 9.808], [-7.5, 2.598, 9.808], [-6.25, 0.0, 9.808], [-5.0, 3.897, 9.808], [-10.001, 1.299, 9.808], [-8.751, 5.196, 9.808], [-11.876, 1.949, 8.34], [-10.626, 5.846, 8.34], [-9.376, 3.248, 8.34], [-14.376, 0.65, 8.34], [-13.126, 4.547, 8.34], [-18.126, 1.949, 8.34], [-16.876, 5.846, 8.34], [-15.626, 3.248, 8.34], [-1.875, 0.65, 8.34], [-0.625, 4.547, 8.34], [-5.625, 1.949, 8.34], [-4.375, 5.846, 8.34], [-3.125, 3.248, 8.34], [-8.126, 0.65, 8.34], [-6.875, 4.547, 8.34], [-10.001, 1.299, 7.12], [-8.751, 5.196, 7.12], [-7.5, 2.598, 7.12], [-12.501, 0.0, 7.12], [-11.251, 3.897, 7.12], [-16.251, 1.299, 7.12], [-15.001, 5.196, 7.12], [-13.751, 2.598, 7.12], [0.0, 0.0, 7.12], [-17.501, 3.897, 7.12], [-3.75, 1.299, 7.12], [-2.5, 5.196, 7.12], [-1.25, 2.598, 7.12], [-6.25, 0.0, 7.12], [-5.0, 3.897, 7.12]]}}], "notes_on_the_results": {"notes": ["in the first cell, the atoms of the sheet's lowest plane lie from 1.28 to 2.47 Å over the contact's top plane, and the barriers are means over places that differ by up to 0.61 eV", "in the second cell, the atoms of the sheet's lowest plane lie from 1.21 to 2.39 Å over the contact's top plane, and the barriers are means over places that differ by up to 0.51 eV", "a bond in the sheet has changed by over 10%, so the barriers only say where the free sheet's edges would lie"]}, "run_times": ["starting structure from the learned potential PET-MAD, 2 runs (130 to 145 atoms): 148 to 177 s each on 16 vCPUs (AMD EPYC).", "r²SCAN+rVV10 relaxation in our DFT code, 4 runs (130 to 145 atoms): 1,708 to 5,166 s each on 60 vCPUs (AMD EPYC).", "r²SCAN+rVV10 single point in our DFT code, 2 runs (130 to 145 atoms): 187 to 339 s each on 60 vCPUs (Intel Xeon).", "r²SCAN+rVV10 single points on the whole and its two parts in our DFT code, 2 runs (130 to 145 atoms): 343 to 453 s each on 60 vCPUs (AMD EPYC)."]}